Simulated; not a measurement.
{"formula": "Ti2InC", "space_group": "P6_3/mmc", "property": "the elastic constants, and the bulk, shear and Young's moduli", "method": {"name": "small strains, starting from the crystal as relaxed in PBEsol", "program": "our DFT code", "run_in": "PBEsol", "as_run": ["Our DFT code strained the relaxed crystal, in PBEsol."], "in_general": "The cell is strained slightly along each independent direction, its atoms are relaxed, and the elastic constants are read from the stresses, in the ground state's own method and magnetic order. The moduli are Hill's means for a dense polycrystal at 0 K. They say how a perfect crystal gives at first, and nothing of when it yields or breaks. Our DFT code, VASP or ABINIT gives the forces and stresses, and our own scripts fit the constants to them. Outside our DFT code they also relax the atoms, and they correct VASP's stress for its cutoff."}, "notes": ["Our DFT code strained the relaxed crystal, in PBEsol."], "structure": {"cell": {"a": 3.108, "c": 14.034}, "sites": [["Ti", "4f", "1/3", "2/3", 0.5786], ["In", "2c", "1/3", "2/3", 0.25], ["C", "2a", 0, 0, 0]], "relaxed_in": "PBEsol", "starting_structure": "a calculated one from the Materials Project"}, "values": {"bulk_modulus_in_GPa": 140, "shear_modulus_in_GPa": 105, "Young's_modulus_in_GPa": 252}, "notes_on_the_results": {"notes": ["Elastic constants in GPa (atoms relaxed under strains of about 2%, x along a and y in the plane of a and b): C₁₁ = 305, C₁₂ = 73.1, C₁₃ = 60.6, C₃₃ = 263, C₄₄ = 93.3.", "A polycrystal, by Hill's mean: bulk modulus 140 GPa, shear modulus 105 GPa, Young's modulus 252 GPa, Poisson's ratio 0.20."]}, "run_times": {"this_calculation": ["Our DFT code, PBEsol relaxation in a fixed cell for the elastic constants, 4 runs (8 atoms, 2,420 k-points): from 8 s (3 steps) to 41 s (5 steps) on 16 vCPUs, summing to 1.7 min."]}}